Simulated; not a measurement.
{"formula": "C7H5N5O3", "space_group": "Pnma", "property": "effective masses", "method": {"name": "r²SCAN+rVV10 without spin–orbit coupling or phonons, as the bare bands' conductivity masses, averaged over each edge's carriers at 300 K", "program": "The DFT code and BoltzTraP2 26.3.1"}, "notes": ["A carrier's mass is the harmonic mean over directions.", "The distance to the next band is the least at one k-point, among the states within 0.1 eV of the edge.", "A density-of-states mass gives the effective density of states at 300 K, and can lie under the conductivity mass where a band isn't parabolic."], "caution": "Some of these results are doubtful; see the notes after them.", "structure": {"cell": {"a": 11.778, "b": 5.932, "c": 11.65}, "sites": [["C", "4c", 0.0067, 0.25, 0.169], ["C", "4c", 0.1132, 0.25, 0.3138], ["C", "4c", 0.1837, 0.25, 0.773], ["C", "4c", 0.1928, 0.25, 0.8931], ["C", "4c", 0.2936, 0.25, 0.7346], ["C", "4c", 0.307, 0.25, 0.919], ["C", "4c", 0.3587, 0.25, 0.0295], ["H", "4c", 0.1081, 0.25, 0.721], ["H", "4c", 0.1252, 0.25, 0.9551], ["H", "4c", 0.183, 0.25, 0.3739], ["H", "4c", 0.2996, 0.25, 0.1015], ["H", "4c", 0.4781, 0.25, 0.4191], ["O", "4c", 0.2669, 0.25, 0.5435], ["O", "4c", 0.3702, 0.25, 0.821], ["O", "4c", 0.4405, 0.25, 0.6097], ["N", "4c", 0.0032, 0.25, 0.3475], ["N", "4c", 0.1183, 0.25, 0.2007], ["N", "4c", 0.3366, 0.25, 0.6228], ["N", "4c", 0.4336, 0.25, 0.2455], ["N", "4c", 0.4674, 0.25, 0.0416]], "relaxed_in": "r²SCAN+rVV10", "starting_structure": "a measured one from the Crystallography Open Database"}, "values": {"electron_mass_mₑ": 1.7, "electron_masses_by_direction_mₑ": {"along c": 0.81, "along b": 3.3, "along a": 4.5}, "electron_density_of_states_mass_mₑ": 2.1, "effective_density_of_conduction_states_at_300_K_per_cm3": 7.5e+19, "conduction_bottom_at": "Γ", "distance_to_the_next_conduction_band_eV": 0.0, "hole_mass_mₑ": 7.6, "hole_masses_by_direction_mₑ": {"along c": 5.4, "along b": 6.9, "along a": 15}, "hole_density_of_states_mass_mₑ": 5.8, "effective_density_of_valence_states_at_300_K_per_cm3": 3.5e+20, "valence_top_at": "Γ", "distance_to_the_next_valence_band_eV": 0.0}, "ground_state": {"method": "r²SCAN+rVV10", "program": "dft", "energy_above_hull_meV_per_atom": 504, "magnetic_order": "none"}, "notes_on_the_results": {"notes": ["The remaining notes are on the crystal's structure and ground state.", "Its volume ends 7% smaller than in the measured structure from which it began. The calculation leaves out thermal and zero-point expansion.", "In our tests on crystals of molecules, so narrow a gap in r²SCAN+rVV10 was typically 25 to 40% narrower than HSE06's, which may itself be too narrow."], "on_the_method": {"known_error": "We have no test on crystals of molecules or on bands as narrow as its holes', whose masses depend strongly on the functional, and whose real carriers often hop as small polarons."}}, "run_times": {"this_property": ["r²SCAN+rVV10 single point with band energies, 6 runs (80 atoms, 12 k-points): from 8 s (bands at 14 k-points) to 5.2 min (bands at 320 k-points) on 16 vCPUs, summing to 13 min.", "BoltzTraP2, band interpolation and Boltzmann transport (80 atoms, 8 bands, 375 irreducible k-points): 7 s on 4 vCPUs (Intel Xeon).", "Together these used 3.4 vCPU-hours."]}}